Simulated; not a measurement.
{"reaction": "Zn(CF3)Cl → Zn(CF3) + Cl", "what": "Loss of Cl from chloro(trifluoromethyl)zinc as a radical, in the gas", "ligands": {"CF3": "trifluoromethyl"}, "about": "Each species is calculated as one uncharged molecule in vacuum, in its lowest form found, whatever its form in a real solid, liquid or vapour. Molecules are chosen to fill series, and some have never been made.", "series": ["Loss of X from Zn(CF3)X as a radical, in the gas", "Loss of Cl from ZnClZ as a radical, in the gas"], "method": {"program": "The DFT code, in Gaussian basis sets, with all electrons and scalar relativity (X2C).", "structures": "Shapes, conformers and spins were searched with the learned potential OrbMol-v2. The lowest few of each spin were then relaxed in PBE0-D3(BJ), which also gave the harmonic vibrations. That used x2c-TZVPPall on C and H, and the energies' basis on other atoms.", "energies": "Single points on those structures, each with a search for lower electronic states, in x2c-TZVPPall (quadruple zeta from K on) with added diffuse functions, and with no counterpoise correction. Open shells are unrestricted, and so is a singlet where that lowers it. Each species has the spin that is lowest in ωB97M-V, which is the main method. ωB97M(2) is a double hybrid.", "CCSD(T)": "On restricted Hartree–Fock orbitals, in x2c-TZVPPall, plus MP2's change on going to x2c-QZVPPall with added diffuse functions. Hf to Hg instead have cc-pwCVTZ-PP and cc-pwCVQZ-PP, with core potentials. The valence is correlated, with any shells just under it, and the rest is frozen. It isn't extrapolated to a complete basis.", "thermal_terms": "An ideal gas at 1 bar, of rigid rotors with PBE0-D3(BJ)'s unscaled harmonic vibrations. The entropy of modes under about 100 cm⁻¹ is damped by Grimme's formula. Only one conformer counts, so entropies and free energies of floppy molecules are rough. All the methods share these terms, and the spin–orbit shift.", "charges_and_bond_orders": "Intrinsic charges and spin populations come from the DFT code's own form of intrinsic atomic orbitals, and bond orders are Wiberg–Mayer indices in similar orbitals.", "spin_orbit_coupling": "Only degenerate radicals' first-order lowering is counted, from their PBE0 orbitals, or for a free atom from the DFT code's built-in PBE atom."}, "check_against_measurements": "On 36 measured main-group bond enthalpies (nearly all to H, halogens or alkyls, and none of them to Ga or In), ωB97M-V is off by a mean of 10 kJ/mol (3.1%), and passes the marks that were set beforehand. Its changes between like molecules are 18% off, and 40 of the 40 clear ones have the right sign. The other methods' mean errors are PBE0-D3(BJ) 4.7% on 39, r²SCAN-D4 5.4% on 39, ωB97M(2) 3.3%, CCSD(T) 3.3% on 38. Cases that the two ωB97M functionals were probably fitted to don't count for those.", "check_of_the_search": "Of 139 random reactions that were searched again, with 2.5 times the effort and other random starts, 0 of 263 species and 2 of 32 saddles came out over 4 kJ/mol lower. The largest fall in a barrier was 41 kJ/mol (13%). The reaction enthalpies moved by a mean of 0.1 kJ/mol (0.04%). That leaves out 1 whose repeat hadn't ended.", "products_less_reactants": {"enthalpy_at_298_K_kJ_per_mol": {"ωB97M-V": 440.7, "PBE0-D3(BJ)": 431.3, "r²SCAN-D4": 435.9, "ωB97M(2)": 440.6, "CCSD(T)": 443.1}, "agreement": "The 5 values agree on its sign. They span 12 kJ/mol, or 3% of ωB97M-V's.", "its_parts_kJ_per_mol": {"ωB97M-V electronic energy": 447.5, "spin–orbit shift": -3.7, "PBE0-D3(BJ) zero-point energy": -5.4, "heating to 298 K": 2.2}, "PBE0-D3(BJ)_entropy_at_298_K_J_per_mol_K": 137, "ωB97M-V_Gibbs_energy_at_1_bar_kJ_per_mol": {"298 K": 400, "500 K": 371, "700 K": 342}, "D3(BJ)_dispersion's_part_of_PBE0's_value_kJ_per_mol": 3.2}, "the_broken_bond_in_PBE0-D3(BJ)": {"ligand": "Cl", "distances_Å": {"Zn–Cl": 2.07}, "bond_order": 0.46, "relaxed_force_constant_N_per_m": 266, "ligand's_intrinsic_charge_e": -0.7, "ligand's_Bader_charge_e": -0.57, "electronic_energy_to_part_the_unrelaxed_fragments_kJ_per_mol": 443, "their_relaxation_afterwards_kJ_per_mol": {"the rest": -6, "the ligand": 0}}, "ceilings_on_the_rate": {"method": "A rough ceiling, as no path was searched: the equilibrium constant, times the rate at which the two products would rejoin if every collision of hard spheres 5 Å across did so, and at most kT/h. A barrier to rejoining, a change of spin or the need to line up makes the real rate lower, perhaps by powers of ten. It's the forward rate alone, in the high-pressure limit, so a small molecule at a reactor's pressure can be far slower, and a surface far faster. The rates aren't checked against measurements, and an error of 10 kJ/mol changes one 8-fold at 300 °C. The methods share their entropies, whose error can be tenfold too, and isn't in the spread.", "200 °C": {"log10_of_the_rate_per_s": {"ωB97M-V": -31.5, "PBE0-D3(BJ)": -30.5, "r²SCAN-D4": -31.0, "ωB97M(2)": -31.5, "CCSD(T)": -31.8}, "spread_across_methods_in_powers_of_ten": 1.3, "in_ωB97M-V": {"set_by": "the products' parting", "ΔH_kJ_per_mol": 441, "log10_of_the_prefactor_of_exp(−ΔH/RT)_per_s": 17.1}}, "300 °C": {"log10_of_the_rate_per_s": {"ωB97M-V": -23.0, "PBE0-D3(BJ)": -22.2, "r²SCAN-D4": -22.6, "ωB97M(2)": -23.0, "CCSD(T)": -23.2}, "spread_across_methods_in_powers_of_ten": 1.1, "in_ωB97M-V": {"set_by": "the products' parting", "ΔH_kJ_per_mol": 441, "log10_of_the_prefactor_of_exp(−ΔH/RT)_per_s": 17.2}}, "400 °C": {"log10_of_the_rate_per_s": {"ωB97M-V": -17.0, "PBE0-D3(BJ)": -16.3, "r²SCAN-D4": -16.7, "ωB97M(2)": -17.0, "CCSD(T)": -17.2}, "spread_across_methods_in_powers_of_ten": 0.9, "in_ωB97M-V": {"set_by": "the products' parting", "ΔH_kJ_per_mol": 441, "log10_of_the_prefactor_of_exp(−ΔH/RT)_per_s": 17.2}}}, "species": [{"species": "Zn(CF3)Cl", "name": "chloro(trifluoromethyl)zinc", "formula": "CClF3Zn", "spin": "singlet", "starts_relaxed": {"by the learned potential": 24, "by DFT, until clearly higher": 3}, "in_PBE0-D3(BJ)": {"bonds_to_the_centre": [{"ligand": "CF3", "count": 1, "distances_Å": {"Zn–C": 1.965}, "bond_order": 0.55, "relaxed_force_constant_N_per_m": 214, "ligand's_intrinsic_charge_e": -0.54}, {"ligand": "Cl", "count": 1, "distances_Å": {"Zn–Cl": 2.07}, "bond_order": 0.46, "relaxed_force_constant_N_per_m": 266, "ligand's_intrinsic_charge_e": -0.7}], "angles_degrees": {"C–Zn–Cl": [180]}, "centre's_charge_e": {"intrinsic": 1.24, "Bader": 1.0}, "dipole_moment_D": 0.34, "highest_filled_level_eV": -9.3, "orbital_gap_eV": 8.02, "zero_point_energy_kJ_per_mol": 38.7, "entropy_at_298_K_J_per_mol_K": 344, "strongest_harmonic_infrared_bands_[cm⁻¹,km/mol]": [[224, 6], [468, 74], [730, 2], [1104, 463], [1174, 303]], "atoms_Å": "Zn 0.000 0.000 0.000; F -1.673 1.890 -1.148; C -0.833 1.777 -0.100; F 0.077 2.762 -0.232; F -1.554 2.067 1.001; Cl 0.879 -1.872 0.106"}}, {"species": "Zn(CF3)", "name": "(trifluoromethyl)zinc", "formula": "CF3Zn", "spin": "doublet", "⟨S²⟩_in_ωB97M-V": 0.757, "starts_relaxed": {"by the learned potential": 16, "by DFT, until clearly higher": 3}, "in_PBE0-D3(BJ)": {"bonds_to_the_centre": [{"ligand": "CF3", "count": 1, "distances_Å": {"Zn–C": 2.087}, "bond_order": 0.51, "relaxed_force_constant_N_per_m": 108, "ligand's_intrinsic_charge_e": -0.58}], "centre's_charge_e": {"intrinsic": 0.58, "Bader": 0.42}, "centre's_intrinsic_spin_population": 0.57, "dipole_moment_D": 2.37, "highest_filled_level_eV": -6.16, "orbital_gap_eV": 3.06, "zero_point_energy_kJ_per_mol": 33.3, "entropy_at_298_K_J_per_mol_K": 316, "strongest_harmonic_infrared_bands_[cm⁻¹,km/mol]": [[232, 8], [509, 1], [707, 20], [1072, 419], [1109, 515]], "atoms_Å": "Zn 0.000 0.000 0.000; F -0.823 0.370 -2.731; C -0.323 1.120 -1.732; F -1.194 2.126 -1.527; F 0.812 1.676 -2.193"}}, {"species": "Cl", "name": "chlorine atom", "formula": "Cl", "smiles": "[Cl]", "spin": "doublet", "⟨S²⟩_in_ωB97M-V": 0.752}], "run_times": ["search over shapes, conformers and spins, with the learned potential OrbMol-v2, 2 runs (5 to 6 atoms): 23 to 27 s each on 4 vCPUs (AMD EPYC).", "PBE0-D3(BJ) relaxations and vibrations, in the DFT code, 3 runs (1 to 6 atoms): 5 to 282 s each on 4 vCPUs (AMD EPYC, Intel Xeon).", "single points in four functionals, with PBE0's charges and bond orders, in the DFT code, 3 runs (1 to 6 atoms): 7 to 56 s each on 4 vCPUs (AMD EPYC, Intel Xeon).", "CCSD(T) in a triple-zeta basis, and MP2 in a quadruple-zeta one, in the DFT code, 2 runs (5 to 6 atoms): 80 to 159 s each on 8 vCPUs (AMD EPYC).", "CCSD(T) in a triple-zeta basis, and MP2 in a quadruple-zeta one, in the DFT code (1 atoms): 4 s on 4 vCPUs (AMD EPYC).", "PBE0-D3(BJ) single points of the two unrelaxed fragments, in the DFT code (5 atoms): 6 s on 4 vCPUs (AMD EPYC)."]}